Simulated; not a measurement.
{"formula": "GaSb", "space_group": "F-43m", "property": "point defect", "of": {"defect": "N on Sb's site"}, "method": {"name": "r²SCAN+rVV10 supercell at one k-point, searched from several starting structures in PBEsol, corrected for its size, and set against HSE06's band edges", "program": "VASP 6.6.1, with our DFT code for the band edges and the permittivity, and pydefect 0.10.1 for the correction", "known_error": "This sort of defect wasn't checked systematically, but donors' levels deeper than 0.1 eV were 0.4 eV from measured ones on average, and anion vacancies' 0.6 eV; formation energies were 0.5 eV off for Schottky and Frenkel pairs, nearly all in halides, and a like calculation of neutral oxygen vacancies was 0.8 eV off."}, "notes": ["Charges from +2 to −4 were calculated, in a supercell of 54 atoms whose images lie 12.9 Å apart. There, at one mean-value k-point, away from Γ, VASP relaxed 22 defect structures with PBEsol, and then, with r²SCAN+rVV10, the best at each charge that the defect held. A relaxation stops, often at its first step in the second functional, once it is predicted to gain under 4 meV more in the first or 8 meV in the second, and that gain is counted. One that runs out of steps may have up to 50 meV left. The size correction (after Kumagai and Oba) uses a static permittivity of 16.2. Across a direct gap of only 0.52 eV that permittivity may be too large, and so the correction too small.", "An electron that might trap itself beside it wasn't sought. Only the nearest neighbours are listed, so longer bonds may be left out.", "The remaining notes are on the crystal's structure and ground state.", "Without spin–orbit coupling, a narrow gap in r²SCAN+rVV10 of a compound of Sb, Te, Hg or Tl can be too wide as well as too narrow.", "With spin–orbit coupling a gap in r²SCAN+rVV10 is usually too narrow, so it needn't be nearer the real one than the gap without."], "caution": "Some of these results are doubtful; see the notes after them.", "structure": {"cell": {"a": 6.104}, "sites": [["Ga", "4a", 0, 0, 0], ["Sb", "4c", 0.25, 0.25, 0.25]], "relaxed_in": "r²SCAN+rVV10", "starting_structure": "a calculated one from the Materials Project"}, "values": {"stable_charges": null, "transition_levels": null, "formation_energy_with_fermi_level_at_valence_band_top_eV": null, "formation_energy_with_fermi_level_in_mid_gap_eV": null}, "ground_state": {"method": "r²SCAN+rVV10", "program": "our DFT code", "energy_above_hull_meV_per_atom": 0, "magnetic_order": "none"}, "notes_on_the_results": {"notes": ["The band edges are HSE06's, by our DFT code, 0.9 eV apart. Aligned by the mean electrostatic potential, HSE06's valence-band top lies 0.14 eV below r²SCAN+rVV10's, and its conduction-band bottom 0.23 eV above r²SCAN+rVV10's, whose gap is 0.50 eV with the supercell's settings. These values leave out spin–orbit coupling, which narrows the ground state's gap by 0.22 eV. Unless it is said below, a deep level stays put while those edges move, so its depth changes by that edge's shift.", "The defect's levels aren't settled, since not every starting structure settled in the search for a distortion that traps a hole there.", "What follows is what came out all the same, and none of it is settled. As the Fermi level rises through the gap, the defect's charge goes from 0 to −1, then −2. (0/−1) lies 0.26 eV above the valence-band top and 0.62 eV below the conduction-band bottom. (−1/−2) lies 0.49 eV above the valence-band top and 0.38 eV below the conduction-band bottom. At a charge of 0 and −1 the hole has a wide orbital made of the band's own states, so that hole's energy is counted from the valence-band top, and moves with it from r²SCAN to HSE06.", "At a charge of 0, it has 4 Ga at 2.12 Å, where Sb had 4 Ga at 2.64 Å. At a charge of −1, with one unpaired electron and 38% of the atoms' spin on one N and two Ga, it has 4 Ga at 2.09 Å, where Sb had 4 Ga at 2.64 Å. At a charge of −2, it has 4 Ga at 2.07 Å, where Sb had 4 Ga at 2.64 Å.", "Formation energy, not settled: 2.98 eV with the Fermi level in mid-gap (3.16 eV at the valence-band top and 2.16 eV at the conduction-band bottom), under the conditions of growth that favour the defect most, with chemical potentials, counted from the elements at 0 K, of −1.43 eV for N and −0.41 eV for Sb, in equilibrium with solid GaN from the Materials Project.", "At a charge of −2 the defect can capture a hole from the valence-band top, which frees 0.49 eV. Its luminescence isn't settled, since its levels aren't, so these numbers are only for information. The atoms then move, by 1.4 amu^½ Å in mass-weighted distance, and give 0.06 eV to phonons, so the emission peaks at 0.43 eV. They relax too little within the cell for the phonons' energy to be told from noise, but by a classical estimate the band is 0.13 eV wide at half its height at 300 K. As it came, that energy is 20 meV, for a Huang–Rhys factor of 2.9, which is only for information. The two states' parabolas cross 0.81 eV up, which is the classical barrier to capture without light. Any error in HSE06's gap passes into these energies.", "Not every starting structure settled in the search for a distortion that traps a hole at a charge of 0, so a lower state at a charge of +1 may have been missed."]}, "run_times": {"this_property": ["Our DFT code, r²SCAN single point, 2 runs (2 atoms): 3 s (6×6×6 k-mesh) and 4 s (9×9×9 k-mesh) on 4 vCPUs (AMD EPYC).", "Our DFT code, r²SCAN single point with band energies, 3 runs (2 atoms, 7×7×7 k-mesh): from 3 s (bands at 9 k-points) to 5 s (bands at 83 k-points) on 4 vCPUs (AMD EPYC), summing to 12 s.", "Our DFT code, HSE06 single point with band energies (2 atoms, 7×7×7 k-mesh, bands at 3 k-points): 19 s on 16 vCPUs (AMD EPYC).", "Our DFT code, r²SCAN DFPT Γ-point phonons, permittivity and Born charges with their ground state (2 atoms, 9×9×9 k-mesh, 9×9×9 k-mesh for the density and further k-points of its own for the field's response): 13 s on 4 vCPUs (AMD EPYC).", "pydefect, finite-size charge corrections, 27 runs: 2 to 3 s each on 4 vCPUs (AMD EPYC), summing to 58 s.", "Its runs, timed or not, include those on the perfect crystal, and any on an element, but not those behind its hull of competing phases."]}}